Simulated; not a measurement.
{"formula": "CsLuMnS3", "space_group": "Cmcm", "property": "relaxed structure and formation energy", "method": {"name": "r²SCAN+rVV10", "program": "dft"}, "notes": ["A learned potential took the relaxation's first steps, and DFT finished it. No distortion of lower symmetry was looked for, except any that an order of spins or orbitals brings, so the crystal may be unstable against one.", "The hull is built from a list of measured and predicted phases of these elements, in the same method. Most of those were relaxed by a learned potential and then loosely by DFT, which in a few left the potential's cell as it was.", "In our tests the cohesive energies of 22 transition metals missed by 0.4 eV per atom on average, and a compound carries its elements' errors in proportion.", "A label such as S1 counts that element's sites, in the structure's order.", "Our list of phases has no other structure of this formula, so none was compared.", "Its gap is called direct or indirect in the zone of the magnetic cell, which is twice as large as the crystal's primitive cell and folds its bands.", "Without a U, the gap in r²SCAN+rVV10 of a compound with moments on an open d shell can be several times too narrow.", "r²SCAN+rVV10 can choose the wrong magnetic order, or give one to a crystal that really has none."], "structure": {"cell": {"a": 3.949, "b": 15.287, "c": 10.434}, "sites": [["Cs", "4c", 0, 0.2627, 0.25], ["Lu", "4a", 0, 0, 0], ["Mn", "4c", 0, 0.5415, 0.25], ["S", "4c", 0, 0.9516, 0.25], ["S", "8f", 0, 0.3853, 0.5526]], "relaxed_in": "r²SCAN+rVV10", "before_relaxation": {"source": "a calculated one, made by putting other elements into a structure from the Materials Project or the Crystallography Open Database and relaxing it with the learned potential PET-OMat", "space_group": "Cmcm", "cell": {"a": 4.021, "b": 15.64, "c": 10.495}, "sites": [["Cs", "4c", 0, 0.2627, 0.25], ["Lu", "4a", 0, 0, 0], ["Mn", "4c", 0, 0.5398, 0.25], ["S", "4c", 0, 0.9518, 0.25], ["S", "8f", 0, 0.3887, 0.5541]]}}, "values": {"formation_energy_eV_per_atom": -1.808, "energy_above_hull_meV_per_atom": 3, "cohesive_energy_eV_per_atom": 4.82, "band_gap_eV": 2.14, "gap_is_direct": false, "least_direct_gap_eV": 2.18, "density_g_per_cm3": 4.84, "volume_Å3_per_atom": 26.25, "magnetic_order": "antiferromagnetic", "kind_of_order_is_decided_in_this_method": true, "net_moment_μB_per_formula_unit": 0.0, "dimensions_of_bonding": 3, "is_polar": false, "nearest_neighbours_Å": {"Mn–S": 2.34, "Lu–S": 2.7, "Cs–S": 3.5}, "neighbours": {"Cs": "8 S (2 at 3.50, 4 at 3.64 and 2 at 3.67 Å)", "Lu": "6 S (4 at 2.70 and 2 at 2.71 Å) and 4 Mn at 3.33 Å [LuS₆ octahedron, angles 86 to 94°]", "Mn": "4 S (2 at 2.34 and 2 at 2.41 Å) and 4 Lu at 3.33 Å [MnS₄ tetrahedron, angles 106 to 123°]", "S1": "2 Mn at 2.41 Å (110° apart), 2 Lu at 2.71 Å and 2 Cs at 3.50 Å", "S2": "1 Mn at 2.34 Å, 2 Lu at 2.70 Å and 3 Cs (2 at 3.64 and 1 at 3.67 Å)"}, "shortest_distances_of_other_pairs_Å": {"Cs–Mn": 3.92, "Cs–Cs": 3.95, "Lu–Lu": 3.95, "Mn–Mn": 3.95}, "lowest_mixture_of_other_formulas": [{"formula": "CsLu3S5", "space_group": "Pnma", "share_of_atoms": 0.5, "formation_energy_eV_per_atom": -2.279, "structure_is_by_analogy": true}, {"formula": "Cs2Mn3S4", "space_group": "Ibam", "share_of_atoms": 0.5, "formation_energy_eV_per_atom": -1.342, "structure_is_from": "the Materials Project"}], "energy_above_that_mixture_meV_per_atom": 3}, "notes_on_the_results": {"notes": ["Through its 6 S, Lu shares edges with 2 Lu and 4 Mn, and corners with 2 Lu (Lu–S–Lu 148°). Through its 4 S, Mn shares edges with 4 Lu, and corners with 2 Mn (Mn–S–Mn 110°). That count leaves out Cs.", "The formation energy is relative to bcc Cs, hcp Lu (ferromagnetic in r²SCAN+rVV10, unlike the real metal; the moments lower that metal by about 25 meV per Lu atom), antiferromagnetic δ-Mn (lower in r²SCAN+rVV10 than its usual form) and orthorhombic S₈.", "The relaxed crystal is itself among the listed phases, one from OQMD."], "on_the_method": {"known_error": "On compounds with a large volume per atom in our tests, it missed measured formation enthalpies by 0.06 eV per atom and volumes by 1.7% on average. Its competing phases and elements may have used any of our builds. Put on one zero, their energies agreed within 0.13 meV per atom in nine of ten, but about one magnetic run in fifty ended in another state."}}, "run_times": {"relaxation_and_ground_state": ["r²SCAN+rVV10 single point, 4 runs (12 atoms, 48 k-points, spin-polarised): from 13 s to 25 s (both of those: light settings) on 4 vCPUs, summing to 69 s.", "r²SCAN+rVV10 single point, 9 runs (spin-polarised): from 7 s to 34 s (both of those: 24 atoms, 24 k-points, light settings) on 16 vCPUs, summing to 2.1 min.", "r²SCAN+rVV10 relaxation, 2 runs (spin-polarised): 12 s (12 atoms, 48 k-points, 5 steps) and 17 s (24 atoms, 16 k-points, 4 steps) on 16 vCPUs (AMD EPYC).", "r²SCAN+rVV10 single point with band energies, 2 runs (24 atoms, 60 k-points, spin-polarised): 43 s (bands at 65 k-points) and 53 s (bands at 61 k-points) on 16 vCPUs (AMD EPYC).", "Together these used 72 vCPU-minutes."]}}